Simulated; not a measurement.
{"formula": "W5B21", "space_group": "P6_3/m", "property": "relaxed structure and ground state", "method": {"name": "r²SCANh", "program": "dft", "in_general": "The crystal is relaxed with density functional theory in a plane-wave PAW code, using r²SCANh, a hybrid of r²SCAN with a tenth of exact exchange, with spin. DFT starts from a learned potential's guess (PET-MAD or PET-OMat) where that lies near the starting structure, and from the starting structure too where the guess goes far. A few collinear magnetic orders are tried wherever a moment survives, and the relaxation keeps the starting symmetry unless such an order lowers it. All this is at 0 K, for perfectly ordered crystals, without zero-point energy, spin–orbit coupling, a Hubbard U or long-range dispersion forces. Here r²SCAN relaxes each crystal first and searches its magnetic orders. r²SCANh then relaxes it again on a coarser k-mesh, and its energy is corrected to the usual mesh by the change that r²SCAN shows between the two. That leaves an error of about 2 meV per atom in an insulator, and up to 20 in a metal. Where both functionals give a crystal no moments and a gap of over 0.15 eV, and r²SCAN shows that the coarser mesh displaces its structure, that is corrected in the same way.", "caveats": ["The compound usually called WB₄ is really about WB₄.₂, with triangles of B in place of a third of the W on one site, at random. This is an ordered model of it. Stoichiometric WB₄, made under high pressure, is calculated apart."]}, "notes": ["r²SCANh began from r²SCAN's result, and ran on a coarser k-mesh. Its energy is corrected to the usual mesh by the change that r²SCAN shows between the two, which in a metal leaves it uncertain by 5 to 20 meV per atom."], "structure": {"cell": {"a": 8.953, "c": 6.329}, "sites": [["W", "2a", 0, 0, 0.25], ["W", "2c", "1/3", "2/3", 0.25], ["W", "6h", -0.002, 0.3348, 0.25], ["B", "6h", 0.5474, 0.3357, 0.25], ["B", "12i", 0.1106, 0.2224, 0.0019], ["B", "12i", 0.1109, 0.5539, -0.005], ["B", "12i", 0.2197, 0.4438, -0.0036]], "relaxed_in": "r²SCANh", "starting_structure": "a guess, made by ordering the partly filled sites of the structure that Lech et al. measured in 2015", "before_relaxation": {"space_group": "P6_3/m", "cell": {"a": 9.008, "c": 6.336}, "sites": [["W", "2a", 0, 0, 0.25], ["W", "2c", "1/3", "2/3", 0.25], ["W", "6h", 0, 0.3333, 0.25], ["B", "6h", 0.5479, 0.3333, 0.25], ["B", "12i", 0.1106, 0.2211, 0], ["B", "12i", 0.1122, 0.5561, 0], ["B", "12i", 0.2228, 0.4455, 0]]}}, "values": {"volume_Å3_per_atom": 8.45, "density_g_per_cm3": 8.66, "formation_energy_eV_per_atom": -0.227, "band_gap_eV": 0.0, "magnetic_order": "none"}, "notes_on_the_results": {"notes": ["Relaxed W₅B₂₁: space group P6_3/m, 52 atoms in the primitive cell, 8.45 Å³ per atom, 8.66 g/cm³", "Neighbours: W1 and W2 have 12 B at 2.33 to 2.36 Å and 3 W at 2.99 to 3.01 Å. W3 has 14 B at 2.31 to 2.62 Å and 2 W at 2.99 and 3.01 Å. B1 has 6 B (2 at 1.81, 2 at 1.83 and 2 at 1.87 Å) and 2 W at 2.57 and 2.62 Å. B2 has 3 B at 1.72 Å and 4 W (1 at 2.33, 2 at 2.35 and 1 at 2.36 Å). B3 and B4 have 4 B at 1.70 to 1.83 Å and 3 W at 2.31 to 2.36 Å.", "Formation energy: −0.227 eV per atom, from bcc W (space group Im-3m) and α-rhombohedral B (space group R-3m).", "Magnetism: no moments. No lower state with moments came from a search in r²SCAN, or from a start with high spins in r²SCANh.", "r²SCAN had relaxed the crystal to 8.50 Å³ per atom.", "Band gap (r²SCANh): none, so it is a metal."]}, "run_times": {"this_calculation": ["The learned potential PET-MAD, first guess at the structure, which DFT may not use (52 atoms): 17 s on 4 vCPUs (Intel Xeon).", "r²SCAN single point, 3 runs (52 atoms): from 12 s (36 k-points, spin-polarised) to 19 s (288 k-points) on 16 vCPUs (AMD EPYC), summing to 49 s.", "r²SCAN single point (52 atoms, 36 k-points): 21 s on 4 vCPUs (Intel Xeon).", "r²SCAN relaxation (52 atoms, 150 k-points, 6 steps): 17 s on 16 vCPUs (AMD EPYC).", "r²SCANh single point (52 atoms, 36 k-points): 2.3 min on 16 vCPUs (AMD EPYC).", "r²SCANh single point, 2 runs (52 atoms, 36 k-points, spin-polarised): 3.1 to 5.8 min each on 32 vCPUs (AMD EPYC).", "r²SCANh relaxation (52 atoms, 36 k-points, 6 steps): 13 min on 16 vCPUs (AMD EPYC).", "Together these used 9.2 vCPU-hours."]}}